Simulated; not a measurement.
{"formula": "Ba2PaVO6", "space_group": "Fm-3m", "property": "effective masses", "method": {"name": "r²SCAN without spin–orbit coupling or phonons, as the bare bands' conductivity masses, averaged over each edge's carriers at 300 K", "program": "The DFT code and BoltzTraP2 26.3.1", "known_error": "We have no test on magnets or on bands as narrow as its holes', whose masses depend strongly on the functional, and whose real carriers often hop as small polarons."}, "notes": ["The distance to the next band is the least at one k-point, among the states within 0.1 eV of the edge.", "The masses are averaged over magnetic domains.", "The moments are held in their order, which a real crystal may have lost at 300 K. Another order, even of nearly the same energy, can halve or double a heavy mass.", "In reality an actinide's 5f bands are much changed by spin–orbit coupling and by correlation, which are left out, so the figures for any edge that is made of them are only a rough guide.", "The remaining notes are on the crystal's structure and ground state.", "Few compounds of Pa have been made, so a missing competing phase is likelier than usual.", "r²SCAN can choose the wrong magnetic order, or give one to a crystal that really has none."], "caution": "Some of these results are doubtful; see the notes after them.", "structure": {"cell": {"a": 8.406}, "sites": [["Ba", "8c", 0.25, 0.25, 0.25], ["Pa", "4a", 0, 0, 0], ["V", "4b", 0.5, 0.5, 0.5], ["O", "24e", 0.2584, 0, 0]], "relaxed_in": "r²SCAN", "starting_structure": "a calculated one from the Alexandria database"}, "values": {"electron_mass_mₑ": 2.0, "electron_density_of_states_mass_mₑ": 3.3, "effective_density_of_conduction_states_at_300_K_per_cm3": 1.5e+20, "distance_to_the_next_conduction_band_of_its_spin_eV": 0.85, "hole_mass_mₑ": 43, "hole_density_of_states_mass_mₑ": 32, "effective_density_of_valence_states_at_300_K_per_cm3": 4.6e+21, "distance_to_the_next_valence_band_of_its_spin_eV": 0.0}, "ground_state": {"method": "r²SCAN", "program": "dft", "energy_above_hull_meV_per_atom": 0, "magnetic_order": "antiferromagnetic"}, "notes_on_the_results": {"notes": ["The gap of these bands, 0.62 eV, is well under HSE06's, 2.62, but HSE06 can overstate the gaps of such compounds, so either may be the nearer.", "The magnetic cell is twice as large as the crystal's primitive cell. That folds the bands, so the next band can be the same one, brought from another wavevector.", "The remaining notes are on the crystal's structure and ground state.", "In its magnetic order, a distortion strains the crystal by up to 0.9% and shifts atoms by up to 0.04 Å, which is averaged out in the structure that is given.", "Without a U, the gap in r²SCAN of a compound with moments on an open d shell can be several times too narrow."]}, "run_times": {"this_property": ["r²SCAN single point with band energies, 6 runs (20 atoms, 150 k-points, spin-polarised): from 15 s (bands at 2 k-points) to 86 s (bands at 320 k-points) on 16 vCPUs (Intel Xeon), summing to 4.9 min.", "BoltzTraP2, band interpolation and Boltzmann transport (20 atoms, 6 bands, 171 irreducible k-points): 5 s on 4 vCPUs (AMD EPYC).", "Together these used 78 vCPU-minutes."]}}